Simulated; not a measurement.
{"title": "The residual resistivity of ZrSi (CrB type) with Si on sites of Zr, 6.2 for each 100 of all its sites, which is 12% of its Zr sites", "composition, at.%": {"Zr": 43.8, "Si": 56.2}, "the perfect crystal": "ZrSi (CrB type), Cmcm (63)", "series": ["The residual resistivity of ZrSi (CrB type) with Si on sites of Zr", "The residual resistivity of ZrSi (CrB type) with defects, about 6 for each 100 of all the crystal's sites", "The residual resistivity of silicides with Si on sites of the other element, about 6 for each 100 of all the crystal's sites"], "method": "The Kubo–Greenwood formula, summed by our own script on the levels and velocities of plane-wave PAW DFT in VASP 6.6.1, in r²SCAN, PBEsol and LDA, all on structures that PBEsol relaxed at 400 eV on 2×2×2 k-points. Each method has one self-consistent run on each cell, on 8 other inequivalent k-points, at 400 eV, with a Gaussian smearing of 0.1 eV and the PBE PAW datasets Si and Zr_sv. The runs have no spin, and no moments were tried. A periodic cell conducts perfectly by itself, so each one's conductivity, as a mean over directions, was summed with an added scattering rate η of 0.1 to 0.5 eV (a Lorentzian's half width), and fitted to 1/(ρ + aη) + cη. The result is the cells' mean ρ, and the extrapolation is our own. The atoms are at rest, so it leaves out phonons, as well as grain boundaries, surfaces, spin–orbit coupling and localisation beyond the cell.", "structures found by": "Three supercells of different shapes each had 96 Zr and 96 Si sites. In each, 12 random Zr atoms were replaced by Si. Each cell was shaken and relaxed on the learned potential PET-MAD, and PBEsol then relaxed its atoms and its cell. The disorder is frozen in, and wasn't annealed. We didn't calculate whether the crystal would hold so much, or would hold it in this form, so a real film may instead have other defects, clusters or a second phase.", "our tests": "We compared about 680 of our results with about 3 defects for each 100 sites, in PBEsol, with the dilute limit by another method and program, which they needn't match exactly. In hosts with ample carriers, about 530 defects with no spin gave a median of 0.99 times that limit, with four fifths between 0.78 and 1.22 times, and all between 0.3 and 2.5. Another 70 weak scatterers, whose limit is under 5 µΩ·cm, gave 0.8 to 2.3 times, and 34 that were run with spin 0.2 to 1.9. In semimetals and other hosts with few carriers, 46 gave 0.1 to 3.3 times. That leaves out the cases that we call unresolved and ten whose guests lay in another place, and no larger amount was compared. The functionals share these errors, so their spread is no bound on them.", "lab check": "This method narrowly passed its lab check on crystals. r²SCAN (or PBEsol, for three with moments) was off by a factor of 1.32 on average, where our limit for passing is 1.35, against the measured residual resistivities of 21 crystals with 2 to 26% of vacancies or solutes. It gave 0.6 to 1.3 times the measured value, but 3.5 times for one nitride whose perfect crystal is unstable. It put in the right order all ten pairs that differ only in amount, and whose measured values differ by over 20%. None had interstitials or exchanged atoms, and none was of NiAl, TiN, Ru, Mo, Rh or Ir.", "doubts": ["Some of these results are doubtful; see the notes after them."], "results": {"r²SCAN": {"the residual resistivity, in µΩ·cm": 147, "the same from each cell alone, µΩ·cm": [137, 162, 143], "the same from η of 0.2 to 0.6 eV, µΩ·cm": 152, "the same for the perfect crystal, which should give zero, µΩ·cm": 5.5, "states at the Fermi level, per eV and atom": 0.35, "the perfect crystal's states there": 0.25}, "PBEsol": {"the residual resistivity, in µΩ·cm": 146, "the same from each cell alone, µΩ·cm": [135, 161, 142], "the same from η of 0.2 to 0.6 eV, µΩ·cm": 150, "the same for the perfect crystal, which should give zero, µΩ·cm": 6.4, "states at the Fermi level, per eV and atom": 0.38, "the perfect crystal's states there": 0.26}, "LDA": {"the residual resistivity, in µΩ·cm": 147, "the same from each cell alone, µΩ·cm": [136, 162, 143], "the same from η of 0.2 to 0.6 eV, µΩ·cm": 151, "the same for the perfect crystal, which should give zero, µΩ·cm": 6.4, "states at the Fermi level, per eV and atom": 0.38, "the perfect crystal's states there": 0.26}}, "the methods' range, as % of their mean": 1, "the resistivity over the number of defects for each 100 of all the sites, µΩ·cm": {"r²SCAN": 24, "PBEsol": 23, "LDA": 24}, "each element's rough share of the states at the Fermi level within the atoms' spheres, in r²SCAN, %": {"Zr": 81, "Si": 19}, "the relaxed cells, in PBEsol": {"density, g/cm³": 5.37, "the perfect crystal's density, g/cm³": 5.74, "swelling over the perfect crystal with as many sites, % by volume (unsure by 0.5 points or more)": -0.2, "the largest principal strain of any cell against the perfect crystal, at equal volumes, % (unsure by up to 2 points)": 1.1, "rms move of the atoms from their sites, Å": 0.24, "shortest and typical distance from an atom of the first element to the nearest of the second, Å": {"Zr–Zr": [3.25, 3.33], "Zr–Si": [2.65, 2.7], "Si–Si": [2.27, 2.4]}}, "the first cell": {"vectors, Å": [[12.998, -5.011, 0.001], [-0.013, -0.034, -14.936], [5.525, 14.911, 0.04]], "atoms, Å": [["Si", 1.84, 0.73, -10.24], ["Si", 7.27, 14.09, -8.3], ["Si", 1.82, 0.75, -6.54], ["Si", 7.26, 14.06, -4.67], ["Si", 7.36, 11.94, -0.87], ["Si", 1.85, 0.76, -2.83], ["Si", 1.84, -0.62, -0.91], ["Si", 1.83, 0.79, -13.96], ["Si", 7.35, 14.11, -12.06], ["Si", 15.88, 3.24, -10.25], ["Si", 3.74, 5.57, -10.28], ["Si", 3.71, 4.11, -8.39], ["Si", 3.7, 5.7, -6.55], ["Si", 3.71, 4.14, -4.67], ["Si", 3.7, 5.69, -2.8], ["Si", 3.71, 4.14, -0.94], ["Si", 3.63, 7.96, -14.35], ["Si", 3.82, 5.59, -13.97], ["Si", 3.76, 4.06, -12.14], ["Si", 5.36, 10.67, -10.18], ["Si", 5.4, 9.05, -8.46], ["Si", 5.68, 12.85, -6.41], ["Si", 5.46, 10.5, -6.58], ["Si", 5.57, 9.1, -4.62], ["Si", 5.66, 10.63, -2.69], ["Si", 5.53, 9.09, -0.78], ["Si", 4.91, 7.5, -10.94], ["Si", 5.79, 10.82, -14.13], ["Si", 5.63, 9.32, -12.25], ["Si", 5.56, 0.7, -10.25], ["Si", 5.67, -0.82, -8.34], ["Si", 5.59, 0.74, -6.53], ["Si", 5.6, -0.83, -4.69], ["Si", 5.54, 0.71, -2.8], ["Si", 5.54, -0.84, -0.93], ["Si", 5.56, 0.7, -14.01], ["Si", 5.53, -0.84, -12.13], ["Si", 7.47, 5.7, -10.36], ["Si", 7.45, 4.16, -8.42], ["Si", 7.42, 5.69, -6.53], ["Si", 7.43, 4.12, -4.68], ["Si", 7.43, 5.65, -2.82], ["Si", 7.47, 4.12, -0.93], ["Si", 7.41, 8.0, -14.48], ["Si", 7.5, 5.61, -13.96], ["Si", 7.43, 4.07, -12.13], ["Si", 9.27, 10.72, -10.18], ["Si", 9.27, 9.13, -8.34], ["Si", 9.26, 10.68, -6.49], ["Si", 9.26, 9.12, -4.63], ["Si", 9.15, 10.66, -2.73], ["Si", 9.2, 9.11, -0.85], ["Si", 9.23, 6.97, -11.87], ["Si", 9.04, 10.74, -14.01], ["Si", 9.14, 9.3, -12.13], ["Si", 9.37, 0.72, -10.32], ["Si", 9.17, -0.79, -8.35], ["Si", 9.38, 0.76, -6.47], ["Si", 9.2, -0.84, -4.72], ["Si", 9.39, 0.71, -2.86], ["Si", 9.27, -0.81, -0.93], ["Si", 9.36, 0.69, -13.95], ["Si", 9.29, -0.86, -12.14], ["Si", 11.05, 5.78, -10.28], ["Si", 11.15, 4.16, -8.41], ["Si", 11.07, 2.0, -4.74], ["Si", 11.24, 5.74, -6.54], ["Si", 11.17, 4.33, -4.67], ["Si", 11.22, 5.74, -2.82], ["Si", 11.12, 4.16, -0.92], ["Si", 11.14, 2.04, -12.05], ["Si", 11.02, 5.74, -13.98], ["Si", 11.08, 4.36, -12.13], ["Si", 12.95, 10.68, -10.23], ["Si", 12.95, 9.08, -8.39], ["Si", 7.47, -2.0, -6.44], ["Si", 12.97, 6.93, -4.62], ["Si", 12.96, 10.56, -6.51], ["Si", 12.96, 9.26, -4.58], ["Si", 12.93, 10.72, -2.71], ["Si", 12.93, 9.11, -0.88], ["Si", 12.92, 10.64, -13.96], ["Si", 12.95, 9.1, -12.08], ["Si", 12.93, 0.73, -10.36], ["Si", 13.02, -0.8, -8.41], ["Si", 12.93, 0.72, -6.49], ["Si", 12.98, -0.86, -4.67], ["Si", 12.91, 0.71, -2.85], ["Si", 13.01, -0.81, -0.93], ["Si", 12.91, 0.71, -13.94], ["Si", 12.99, -0.87, -12.14], ["Si", 14.97, 5.67, -10.29], ["Si", 14.87, 4.19, -8.3], ["Si", 14.71, 5.71, -6.36], ["Si", 14.83, 4.07, -4.61], ["Si", 14.75, 5.67, -2.84], ["Si", 14.84, 4.11, -0.89], ["Si", 14.81, 5.7, -14.03], ["Si", 14.94, 4.15, -12.27], ["Si", 16.33, 6.83, -8.3], ["Si", 11.09, -4.23, -10.26], ["Si", 16.7, 9.22, -8.29], ["Si", 11.12, -4.2, -6.5], ["Si", 16.79, 9.06, -4.69], ["Si", 11.11, -4.28, -2.82], ["Si", 16.64, 9.1, -0.9], ["Si", 11.13, -4.26, -14.0], ["Si", 16.66, 9.09, -12.09], ["Zr", 1.86, 3.47, -10.28], ["Zr", 7.37, 11.34, -8.33], ["Zr", 1.86, 3.48, -6.53], ["Zr", 7.37, 11.3, -4.68], ["Zr", 1.85, 3.49, -2.81], ["Zr", 1.85, 3.48, -13.99], ["Zr", 7.37, 11.4, -11.97], ["Zr", 3.71, 1.39, -8.38], ["Zr", 3.69, 8.42, -6.45], ["Zr", 3.7, 1.39, -4.68], ["Zr", 3.72, 8.44, -2.75], ["Zr", 3.71, 1.43, -0.93], ["Zr", 3.71, 1.37, -12.12], ["Zr", 5.45, 13.43, -10.17], ["Zr", 5.58, 6.33, -8.45], ["Zr", 5.56, 6.35, -4.67], ["Zr", 5.55, 13.41, -2.69], ["Zr", 5.57, 6.33, -0.94], ["Zr", 5.53, 13.48, -13.97], ["Zr", 5.58, 3.42, -10.26], ["Zr", 11.14, 11.37, -8.32], ["Zr", 5.56, 3.47, -6.54], ["Zr", 11.11, 11.36, -4.63], ["Zr", 5.57, 3.46, -2.8], ["Zr", 11.06, 11.34, -0.86], ["Zr", 5.58, 3.43, -14.02], ["Zr", 11.08, 11.35, -12.1], ["Zr", 7.43, 8.49, -10.23], ["Zr", 7.46, 1.41, -8.41], ["Zr", 7.4, 8.44, -6.52], ["Zr", 7.41, 1.39, -4.65], ["Zr", 7.4, 8.41, -2.75], ["Zr", 7.45, 1.37, -0.95], ["Zr", 7.4, 1.35, -12.14], ["Zr", 9.23, 13.45, -10.17], ["Zr", 9.27, 6.36, -8.37], ["Zr", 9.21, 13.43, -6.49], ["Zr", 9.27, 6.38, -4.67], ["Zr", 9.16, 13.41, -2.75], ["Zr", 9.29, 6.34, -0.99], ["Zr", 9.19, 13.44, -13.96], ["Zr", 9.32, 3.47, -10.29], ["Zr", 9.24, -3.53, -8.37], ["Zr", 9.32, 3.49, -6.53], ["Zr", 9.23, -3.55, -4.67], ["Zr", 9.31, 3.45, -2.84], ["Zr", 9.28, -3.57, -0.92], ["Zr", 9.32, 3.41, -13.97], ["Zr", 9.26, -3.59, -12.15], ["Zr", 11.07, 8.48, -10.24], ["Zr", 11.16, 1.38, -8.42], ["Zr", 11.15, 8.44, -6.47], ["Zr", 11.11, 8.46, -2.76], ["Zr", 11.14, 1.37, -0.93], ["Zr", 11.06, 8.42, -13.9], ["Zr", 7.41, -1.49, -10.3], ["Zr", 13.04, 6.34, -8.47], ["Zr", 7.4, -1.48, -2.78], ["Zr", 12.97, 6.36, -0.89], ["Zr", 7.4, -1.53, -14.0], ["Zr", 13.03, 6.35, -12.11], ["Zr", 12.98, 3.49, -10.31], ["Zr", 12.97, -3.55, -8.4], ["Zr", 12.96, 3.44, -6.49], ["Zr", 12.99, -3.59, -4.66], ["Zr", 12.94, 3.43, -2.79], ["Zr", 12.98, -3.55, -0.95], ["Zr", 12.9, 3.44, -13.95], ["Zr", 12.98, -3.6, -12.11], ["Zr", 14.83, 8.45, -10.22], ["Zr", 14.84, 1.37, -8.45], ["Zr", 14.77, 8.4, -6.48], ["Zr", 14.87, 1.35, -4.66], ["Zr", 14.79, 8.43, -2.79], ["Zr", 14.84, 1.34, -0.92], ["Zr", 14.79, 8.43, -13.97], ["Zr", 14.96, 1.4, -12.19], ["Zr", 11.13, -1.48, -10.24], ["Zr", 11.15, -1.48, -6.56], ["Zr", 16.77, 6.31, -4.62], ["Zr", 11.12, -1.51, -2.8], ["Zr", 16.66, 6.33, -0.92], ["Zr", 11.13, -1.53, -14.02], ["Zr", 16.72, 6.35, -12.24]]}, "notes_on_the_results": {"doubts": ["In the relaxation up to 13 of a cell's atoms on sites moved by over 0.6 Å, so many of its defects may have changed their form, and the name says only how they began.", "A relaxation stopped early, with forces of up to 0.11 eV/Å and pressures of up to 0.1 GPa."]}, "run_times": ["relaxations with the learned potential PET-MAD, and not DFT, 4 runs (192 atoms): 19 to 66 s each on 4 vCPUs (AMD EPYC, Intel Xeon).", "PBEsol relaxation, in VASP, 10 runs (192 atoms): 1,586 to 6,966 s each on 32 vCPUs (AMD EPYC, Intel Xeon).", "r²SCAN single point with optical matrix elements, in VASP, 6 runs (192 atoms): 1,855 to 5,163 s each on 32 vCPUs (AMD EPYC, Intel Xeon).", "PBEsol single point with optical matrix elements, in VASP, 6 runs (192 atoms): 1,500 to 2,521 s each on 32 vCPUs (AMD EPYC, Intel Xeon).", "LDA single point with optical matrix elements, in VASP, 6 runs (192 atoms): 1,354 to 2,631 s each on 32 vCPUs (AMD EPYC, Intel Xeon)."]}